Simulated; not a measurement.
{"formula": "NaZn13", "space_group": "Fm-3c", "property": "optical response and colour of a metal", "method": {"name": "r²SCAN", "program": "dft", "known_error": "In our tests on 21 metals, its reflectance near 633 nm missed the measured one by 4 percentage points in the median, but by 19 to 28 in copper, TiN and AuAl₂, and in an earlier test by 38 in VN."}, "notes": ["The spectrum is that of independent particles, without local fields or spin–orbit coupling. The free electrons' damping isn't calculated, but taken as 0.1 eV. The transitions between bands are smeared by 0.1 eV, and their lifetimes, which would smooth peaks and dips, are left out.", "A reflectance is a flat surface's at normal incidence, and the colour is that of its mirror reflection in daylight. They and ε are means over polarisations. The film is free-standing and has that mean ε, and the sunlight is AM1.5G. The sphere is far smaller than the wavelength, and a value for a range is a mean over photon energy. The dip is the lowest clear local minimum from 390 to 750 nm, and its place is only rough.", "The lowest plasmon is taken as the first energy at which ε₁ rises through zero with an ε₂ under 2, or under 5 if that zero is sharp. The strongest peak of energy loss can lie far higher. Over 8 eV ε₁ often grazes zero, so the plasmon can be many eV wide, and another zero could have counted. Its energy hasn't been tested against measurement."], "caution": "The crystal's structure or ground state is in some doubt; see the notes after the results.", "structure": {"cell": {"a": 12.066}, "sites": [["Na", "8a", 0.25, 0.25, 0.25], ["Zn", "8b", 0, 0, 0], ["Zn", "96i", 0, 0.1191, 0.1805]], "relaxed_in": "r²SCAN", "starting_structure": "a measured one from the Crystallography Open Database"}, "values": {"unscreened_plasma_energy_of_free_electrons_eV": 3.83, "lowest_plasmon_eV": 11.54, "interband_onset_eV": null, "reflectance_percent": {"450 nm": 72, "550 nm": 70, "633 nm": 72, "650 nm": 73}, "permittivity_at_633_nm": {"ε1": -18, "ε2": 39}, "dip_in_reflectance": {"wavelength_nm": 580, "reflectance_percent": 70}, "interband_ε2": {"0.5 eV": 15, "0.75 eV": 57, "1 eV": 58, "1.25 eV": 74, "1.5 eV": 74, "2 eV": 37, "3 eV": 19, "5 eV": 3.1}, "plasmonic_quality_−ε1/ε2_at_633_nm": 0.45, "colour_CIELAB": {"L*": 87, "a*": 1, "b*": -1, "C*": 2}, "sunlight_absorbed_by_an_opaque_piece_percent": 29, "daylight_through_a_10_nm_film_percent": 10, "absorption_of_a_small_sphere_in_water_um2_per_um3": {"400 to 700 nm": 7.5, "700 to 1350 nm": 2.0}, "mean_interband_ε2_from_800_to_2500_nm": 60}, "ground_state": {"method": "r²SCAN", "program": "dft", "energy_above_hull_meV_per_atom": 0, "magnetic_order": "none"}, "notes_on_the_results": {"notes": ["The mean ε₁ first rises through zero at 0.43 eV, but with an ε₂ of 29 that is too damped to count as a plasmon. The lowest zero that is sharp, or has little loss, is the plasmon at 11.54 eV.", "Up to 8 eV, the mean ε₂ of the transitions between bands has a local peak of 84 at 1.4 eV. It is already over 1 at 0.3 eV, the lowest energy that is looked at, so no onset is given. A clear window, in which it stays under 1 just above the plasmon, is looked for only where the plasmon lies under 5 eV.", "The absorption of a small sphere of it in water has no strong, clear peak between 0.5 and 5 eV, but rises to 77 μm² per μm³ by 5 eV. The sphere's plasmon needs ε₁ near −3.5 and a small ε₂.", "The remaining notes are on the crystal's structure and ground state.", "Its volume ends 5% smaller than in the measured structure from which it began, which is beyond the usual error."]}, "run_times": {"this_property": ["r²SCAN single point with independent-particle optics (28 atoms, 5×5×5 k-mesh, 298 bands, k·p interpolation between the k-points): 2.4 min on 4 vCPUs (AMD EPYC)."]}}